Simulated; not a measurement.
{"formula": "Al4B6O15", "space_group": "R3", "property": "point defect", "of": {"defect": "interstitial B"}, "method": {"name": "HSE06 supercell at one k-point, with the atoms held where r²SCAN left them after a search in PBEsol, and corrected for its size", "program": "VASP 6.6.1, with our DFT code for the band gap and the permittivities, and pydefect 0.10.1 for the correction", "known_error": "This sort of defect wasn't checked systematically, but donors' levels deeper than 0.1 eV were 0.3 eV from measured ones on average, and anion vacancies' 0.5 eV."}, "notes": ["The remaining notes are on the crystal's structure and ground state.", "The gap in r²SCAN is typically 20 to 30% too narrow, by our tests."], "caution": "Some of these results are doubtful; see the notes after them.", "values": {"host_band_gap_eV": 7.76, "stable_charges": [3, 1, 0, -1, -2, -3], "further_charges_may_be_stable": true, "transition_levels": [{"charges": "+3/+1", "above_valence_band_eV": 2.78, "below_conduction_band_eV": 4.99}, {"charges": "+1/0", "above_valence_band_eV": 3.82, "below_conduction_band_eV": 3.94}, {"charges": "0/-1", "above_valence_band_eV": 4.54, "below_conduction_band_eV": 3.22}, {"charges": "-1/-2", "above_valence_band_eV": 7.0, "below_conduction_band_eV": 0.76}, {"charges": "-2/-3", "above_valence_band_eV": 7.22, "below_conduction_band_eV": 0.54}]}, "structure": {"cell": {"a": 11.44, "c": 6.48}, "sites": [["Al", "3a", 0, 0, 0], ["Al", "9b", 0.0243, 0.7675, 0.0578], ["B", "9b", 0.185, 0.0422, 0.3136], ["B", "9b", 0.1968, 0.1356, 0.6579], ["O", "9b", 0.0578, 0.155, 0.1805], ["O", "9b", 0.0702, 0.6844, 0.2594], ["O", "9b", 0.1549, 0.1176, 0.8594], ["O", "9b", 0.1622, 0.0274, 0.5254], ["O", "9b", 0.1748, 0.7979, 0.8999]], "relaxed_in": "r²SCAN", "starting_structure": "a calculated one from the Materials Project"}, "ground_state": {"method": "r²SCAN", "program": "our DFT code", "energy_above_hull_meV_per_atom": 0, "magnetic_order": "none"}, "notes_on_the_results": {"notes": ["Charges from +3 to −3 were calculated, in a supercell of 100 atoms whose images lie 10.9 Å apart. There, at one mean-value k-point, away from Γ, VASP relaxed about 47 defect structures with PBEsol, and then, with r²SCAN, the best at each charge that the defect held. A relaxation stops, often at its first step in the second functional, once it is predicted to gain under 4 meV more in the first or 8 meV in the second, and that gain is counted. One that runs out of steps may have up to 50 meV left. The size correction (after Kumagai and Oba) uses a static permittivity of 5.2 to 6.0 by axis.", "VASP then ran HSE06 on nine of the defect's structures and on the perfect cell, with the atoms held. Those are the states that were stable in r²SCAN or might become so, and the hybrid hasn't tested any other charge. The valence-band top is the perfect cell's highest level, moved by r²SCAN's step from its k-point to the true top, and the gap of 7.8 eV is HSE06's by our DFT code.", "As the Fermi level rises through the gap, the defect's charge goes from +3 to +1, then 0, then −1, then −2, then −3. (+3/+1) lies 2.78 eV above the valence-band top and 4.99 eV below the conduction-band bottom. It takes more than one electron at once (negative U), and there the charge +2 lies 1.00 eV higher. (+1/0) lies 3.82 eV above the valence-band top and 3.94 eV below the conduction-band bottom. (0/−1) lies 4.54 eV above the valence-band top and 3.22 eV below the conduction-band bottom. (−1/−2) lies 7.00 eV above the valence-band top and 0.76 eV below the conduction-band bottom. (−2/−3) lies 7.22 eV above the valence-band top and 0.54 eV below the conduction-band bottom.", "At a charge of +3, it has 3 O at 1.39 Å, and one Al atom has moved 2.1 Å away from it. At a charge of +1, it has 1 O at 1.24 Å, and one O atom has moved 1.3 Å off its site. At a charge of 0, with one unpaired electron and 62% of the atoms' spin on one B, it has 1 O at 1.33 Å, and one O atom has moved 1.3 Å off its site. At a charge of −1, it has 1 O at 1.42 Å and 1 B at 1.66 Å, and one O atom has moved 1.1 Å off its site. At a charge of −2, with one unpaired electron and 50% of the atoms' spin on one B, it has 1 O at 1.57 Å and 2 B at 1.63 to 1.84 Å, and one O atom has moved 1.9 Å off its site.", "Where this defect's charge is +3 or +2, an atom has left its site, or a carrier lies some way off, so the defect has no clear centre. The size correction's point charge is then put at whichever of several places, among the defect's parts, makes the correction largest. One point charge describes so extended a defect only roughly, so those energies and their levels are less sure.", "Each charge's spin was chosen at a k-point that splits degenerate levels, and in PBEsol unless another came close there, so a higher one may be the true one. Only its likeliest places were calculated, so a lower one may have been missed. At a charge of +3 it has pushed one Al so far that it may have taken that atom's site, and left that atom as the interstitial. The two may then cost less apart. Only the nearest neighbours are listed, so longer bonds may be left out.", "The charge −2 is stable by only 0.11 eV, which is within this method's error, so it may not be stable at all. In the study in r²SCAN, the last electron at a charge of −2 and −3 is bound hardly more deeply, if at all, than one that traps itself in the perfect crystal, which gains 1.02 eV with its self-interaction avoided. So it may belong or pass to the host, and those charges may not be stable. HSE06 often makes so wide a gap too narrow, by a few tenths of an eV or, in the widest, by over 2 eV, so levels may lie further from one edge or both than is given, and one just inside the true gap may be missed.", "The search started with this B in the crystal's open spaces, in a bond, and sharing a site with an atom of each element, though the outermost charges may have begun only in the open spaces. Where that left a charge with several likely forms, r²SCAN relaxed each, and chose among them. At −1 and −2 the hybrid was also run on a form or spin that lay a little higher, and took the lower by its own energies. A lower form that none of the starts leads to isn't ruled out."]}, "run_times": {"this_property": ["Our DFT code, r²SCAN single point (25 atoms, 54 k-points): 15 s on 4 vCPUs (AMD EPYC).", "Our DFT code, HSE06 single point (25 atoms, 3×3×3 k-mesh): 25 s on 16 vCPUs (AMD EPYC).", "Our DFT code, r²SCAN single point with band energies (25 atoms, 80 k-points, bands at 4 k-points): 16 s on 4 vCPUs (AMD EPYC).", "Our DFT code, r²SCAN DFPT Γ-point phonons, permittivity and Born charges with their ground state (25 atoms, 54 k-points, further k-points of its own for the field's response): 46 s on 16 vCPUs (AMD EPYC).", "pydefect, finite-size charge corrections, 67 runs: 2 to 5 s each on 4 vCPUs, summing to 3.4 min.", "Its runs, timed or not, include those on the perfect crystal, and the semilocal search for the defect's structures."]}}